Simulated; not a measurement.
{"formula": "CaWF6", "space_group": "R-3", "property": "lattice thermal conductivity", "of": {"temperature_K": 300}, "method": {"name": "harmonic phonons by finite displacements in r²SCAN+U", "program": "Our DFT code for the forces and phonopy 4.13 for the interpolation, with our own scripts for the force constants and sums", "known_error": "In our tests of r²SCAN, 11 of 136 crystals with a measured structure had an imaginary mode, and in 7 crystals whose lowest mode was at 20i to 73i cm⁻¹, VASP's lay within 9 cm⁻¹ of it."}, "notes": ["Wavevectors q are in the reciprocal axes of the conventional cell.", "The values leave out spin–orbit coupling.", "The remaining notes are on the crystal's structure and ground state.", "The gap in r²SCAN+U may be too narrow, but a U on Mo or W can also open a gap in a crystal that is really a metal.", "The magnetic orders were compared without spin–orbit coupling, which is strong on W, and can change which is lowest.", "r²SCAN+U can choose the wrong magnetic order, or give one to a crystal that really has none."], "caution": "Some of these results are doubtful; see the notes after them.", "values": {"conductivity_W_per_m_K": null}, "structure": {"cell": {"a": 5.508, "c": 15.131}, "sites": [["Ca", "3a", 0, 0, 0], ["W", "3b", 0, 0, 0.5], ["F", "18f", 0.0263, 0.4051, 0.2453]], "relaxed_in": "r²SCAN+U (U = 3 eV on W)", "starting_structure": "a calculated one from the Materials Project"}, "ground_state": {"method": "r²SCAN+U", "program": "our DFT code", "energy_above_hull_meV_per_atom": 0, "magnetic_order": "ferromagnetic", "kind_of_order_is_decided_in_this_method": false}, "notes_on_the_results": {"notes": ["No conductivity was calculated, since the Boltzmann equation needs every phonon to be real.", "There are imaginary modes at 3 of the 4 wavevectors that were calculated. The lowest calculated mode is 87i cm⁻¹ at q = (0, 0, 3/2). It has 90% of its kinetic energy on F and 10% on Ca. F moves furthest. So the crystal would distort at 0 K, unless zero-point motion prevents it. Heat can make such a structure stable, which harmonic phonons can't show.", "The remaining notes are on the crystal's structure and ground state.", "The magnetic order is undecided, since the lowest states are too close to rank with confidence.", "The gap depends on the order: in r²SCAN+U and on the same k-points, another state, with opposed spins and no net moment, has a gap that is 0.13 eV wider."]}, "run_times": {"this_property": ["Our DFT code, r²SCAN+U single point (8 atoms, 200 k-points, spin-polarised): 15 s on 4 vCPUs (AMD EPYC).", "Our DFT code, r²SCAN+U single point, 42 runs (spin-polarised): from 15 s (8 atoms, 200 k-points) to 45 s (16 atoms, 100 k-points) on 16 vCPUs (AMD EPYC), summing to 21 min.", "Our DFT code, PBEsol+U single point, 5 runs (8 atoms, spin-polarised): from 5 s (4×4×4 k-mesh) to 14 s (320 k-points) on 4 vCPUs (AMD EPYC), summing to 34 s.", "Our DFT code, PBEsol+U search for the lowest filling of the orbitals, 2 runs (8 atoms, spin-polarised, light settings): 3 s (16 k-points) and 9 s (25 k-points) on 4 vCPUs (AMD EPYC).", "Our DFT code, PBEsol+U relaxation, 2 runs (8 atoms, 4×4×4 k-mesh, spin-polarised): 10 s (2 steps) and 20 s (11 steps) on 4 vCPUs (AMD EPYC).", "Our DFT code, PBEsol+U single point with band energies, 2 runs (8 atoms, 320 k-points, spin-polarised): 15 s (bands at 40 k-points) and 19 s (bands at 80 k-points) on 4 vCPUs (AMD EPYC).", "Our DFT code, PBEsol+U DFPT permittivity and Born charges with their ground state (8 atoms, 4×4×4 k-mesh, further k-points of its own for the field's response, spin-polarised): 25 s on 16 vCPUs (AMD EPYC).", "phonopy, phonon spectrum and thermal properties from given force constants (8 atoms): 3 s on 4 vCPUs (AMD EPYC).", "phonopy, phonon density of states from given force constants (8 atoms): 2 s on 4 vCPUs (AMD EPYC).", "Together these used 5.9 vCPU-hours."]}}